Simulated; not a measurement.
{"formula": "Y2O3", "space_group": "Ia-3", "property": "relaxed structure and ground state", "method": {"name": "rev-vdW-DF2", "program": "VASP 6.6.1", "in_general": "The crystal is relaxed with density functional theory in VASP, a plane-wave PAW code, using rev-vdW-DF2, a nonlocal van der Waals functional, with spin. DFT starts from a learned potential's guess (PET-MAD or PET-OMat) where that lies near the starting structure, and from the starting structure too where the guess goes far. A few collinear magnetic orders are tried wherever a moment survives, and the relaxation keeps the starting symmetry unless such an order lowers it. All this is at 0 K, for perfectly ordered crystals, without zero-point energy, spin–orbit coupling or a Hubbard U. VASP gives the energies, forces and stresses, and our own optimiser moves the atoms and the cell, with the stress corrected for the finite cutoff."}, "values": {"volume_Å3_per_atom": 14.93, "density_g_per_cm3": 5.02, "formation_energy_eV_per_atom": -3.778, "band_gap_eV": 4.09, "least_direct_gap_eV": 4.12, "magnetic_order": "none"}, "structure": {"cell": {"a": 10.61}, "sites": [["Y", "8a", 0, 0, 0], ["Y", "24d", 0.2829, 0, 0.25], ["O", "48e", 0.0981, 0.1409, 0.6299]], "relaxed_in": "rev-vdW-DF2", "starting_structure": "a measured one from the Crystallography Open Database", "before_relaxation": {"space_group": "Ia-3", "cell": {"a": 10.604}, "sites": [["Y", "8a", 0, 0, 0], ["Y", "24d", 0.2824, 0, 0.25], ["O", "48e", 0.0985, 0.1405, 0.6306]]}}, "measured": ["Measured at 295 K: a = 10.604 Å (Ferreira et al., Journal of Synchrotron Radiation, 2005; COD 1513300). The relaxed volume is 0.2% larger. In the measured cell, the relaxed fractional coordinates put every atom within 0.01 Å of its measured place."], "notes_on_the_results": {"notes": ["Relaxed Y₂O₃: space group Ia-3, 40 atoms in the primitive cell, 14.93 Å³ per atom, 5.02 g/cm³", "Neighbours: Y1 has 6 O at 2.28 Å [YO₆ octahedron, angles 80 to 100°]. Y2 has 6 O (2 at 2.25, 2 at 2.27 and 2 at 2.34 Å). O has 4 Y at 2.25 to 2.34 Å. The shortest Y–Y distance is 3.51 Å.", "Formation energy: −3.778 eV per atom, from hcp Y (space group P6_3/mmc) and O₂ molecules.", "Magnetism: no moments survive from a start with parallel spins.", "Band gap (rev-vdW-DF2): 4.09 eV, indirect, from a point near k = (0.5, 0, 0) to Γ. At their nearest, the two edges' k-points lie 0.30 Å⁻¹ apart. The least direct gap is 4.12 eV, at Γ. Here k is in the reciprocal axes of the conventional cell."]}, "run_times": {"this_calculation": ["The learned potential PET-MAD, first guess at the structure, which DFT may not use (40 atoms): 13 s on 4 vCPUs (AMD EPYC).", "VASP, rev-vdW-DF2 single point, 2 runs (40 atoms): 4.5 min (32 k-points) and 6.5 min (2×2×2 k-mesh, spin-polarised, light settings) on 32 vCPUs (AMD EPYC).", "The learned potential PET-OMat, finite-difference Hessian to precondition DFT's relaxation (40 atoms): 12 s on 4 vCPUs (Intel Xeon).", "VASP, rev-vdW-DF2 relaxation (40 atoms, 2×2×2 k-mesh, 5 steps): 15 min on 32 vCPUs (AMD EPYC).", "VASP, rev-vdW-DF2 single point with band energies (40 atoms, 3×3×3 k-mesh, bands at 38 k-points): 21 min on 32 vCPUs (Intel Xeon).", "Together these used 25 vCPU-hours."]}}